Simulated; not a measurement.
{"formula": "Y9In3N2", "space_group": "P-3m1", "property": "Bader charges", "method": {"name": "r²SCAN, with Bader's analysis of the density", "program": "our DFT code", "known_error": "In our tests on over 100 crystals, our DFT code's and VASP's mean charges of an element differed by 0.01 e in the median, and by about 0.3 e at most, in perchlorates, where our DFT code's match a calculation with all the electrons."}, "notes": ["Sites are numbered by element in the order of the structure's list, and are given only where an element's atoms differ by 0.05 e or more.", "A Bader charge is not an oxidation state: in a salt it's usually smaller, and in an alloy it also counts how the atoms share the space.", "Our own script averages the atoms' charges, and gives any maximum of the density on a bond between two like atoms of a non-metal or metalloid to those atoms.", "Electrons between the atoms, as in an electride, count as an atom's unless the density has a maximum there."], "caution": "The crystal's structure or ground state is in some doubt; see the notes after the results.", "structure": {"cell": {"a": 6.844, "c": 8.401}, "sites": [["Y", "3e", 0.5, 0, 0], ["Y", "6i", 0.1703, 0.8297, 0.3287], ["In", "1a", 0, 0, 0], ["In", "2d", "1/3", "2/3", 0.6653], ["N", "2d", "1/3", "2/3", 0.1629]], "relaxed_in": "r²SCAN", "starting_structure": "a calculated one from the Alexandria database"}, "values": {"mean_charges_e": {"Y": 1.34, "In": -2.4, "N": -2.11}, "charges_of_unlike_sites_e": {"Y1": 1.48, "Y2": 1.27}, "mean_basin_volumes_Å3": {"Y": 19.0, "In": 44.4, "N": 15.8}, "electrons_outside_the_atoms_per_formula_unit": 0.62}, "ground_state": {"method": "r²SCAN", "program": "our DFT code", "energy_above_hull_meV_per_atom": 41, "magnetic_order": "ferromagnetic"}, "notes_on_the_results": {"notes": ["The density has maxima away from the nuclei, whose 0.62 electrons per formula unit belong to no atom.", "The remaining notes are on the crystal's structure and ground state.", "DFT often gives a metal weak moments that the real one lacks, so this one's may not be real."]}, "run_times": {"this_property": ["Our DFT code, r²SCAN single point with Bader charges (14 atoms, 288 k-points, spin-polarised): 37 s on 16 vCPUs (AMD EPYC)."]}}